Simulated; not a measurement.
{"formula": "SrHfO3", "space_group": "I4/mcm", "property": "self-trapping of a carrier as a small polaron", "of": {"carrier": "electron"}, "method": {"name": "r²SCAN supercell at one k-point, searched from several distortions in PBEsol, with the carrier's self-interaction avoided by taking its energy from an orbital of the distorted, neutral cell and its forces from a run with a twentieth of it", "program": "VASP 6.6.1, with our DFT code for the permittivities", "known_error": "In 34 cases in oxides and halides, of which only three were free holes, it agreed with measurement on whether a carrier traps itself."}, "notes": ["A starting distortion around a single atom was calculated for Hf, and for no other element.", "The values leave out spin–orbit coupling.", "The remaining notes are on the crystal's structure and ground state.", "A real form can lie above another if it is made at high pressure or temperature. DFT can also misrank two forms, as r²SCAN puts rutile above anatase, and hcp Co above bcc.", "The gap in r²SCAN is typically 20 to 30% too narrow, by our tests.", "With spin–orbit coupling a gap in r²SCAN is usually too narrow, so it needn't be nearer the real one than the gap without."], "caution": "Some of these results are doubtful; see the notes after them.", "structure": {"cell": {"a": 5.742, "c": 8.295}, "sites": [["Sr", "4b", 0, 0.5, 0.25], ["Hf", "4c", 0, 0, 0], ["O", "4a", 0, 0, 0.25], ["O", "8h", 0.1958, 0.6958, 0]], "relaxed_in": "r²SCAN", "starting_structure": "a calculated one from the Materials Project"}, "values": {"trapping_energy_eV": 0.0}, "ground_state": {"method": "r²SCAN", "program": "our DFT code", "energy_above_hull_meV_per_atom": 7, "magnetic_order": "none"}, "notes_on_the_results": {"notes": ["The perfect crystal gains by a distortion that a defect or a carrier set off in another calculation, so it is probably unstable at 0 K, and these numbers are for the undistorted form.", "The supercell has 60 atoms, and its images lie 10.0 Å apart. In that cell, at one mean-value k-point, away from Γ, VASP relaxed two starting distortions with PBEsol, in which none bound the electron, and then the likeliest of them with r²SCAN. In r²SCAN, at that k-point, the undistorted cell's lowest empty orbital is 87% on Hf and 8% on Sr, counting only what lies within spheres about the atoms, which would miss much of it if it is s-like.", "No self-trapped electron was found. From the likeliest starting structure it spread too far to count as localised in both functionals, even when the forces that it exerts on the atoms were artificially increased. So the trapping energy is given as 0. A large polaron, wider than the cell, isn't ruled out.", "The remaining notes are on the crystal's structure and ground state.", "The crystal lies 7 meV per atom above another structure of this formula, one from the Materials Project in space group Pnma."]}, "run_times": {"this_property": ["Our DFT code, r²SCAN DFPT Γ-point phonons, permittivity and Born charges with their ground state (10 atoms, 75 k-points, further k-points of its own for the field's response): 50 s on 4 vCPUs (Intel Xeon 6975P-C).", "pydefect, finite-size charge corrections, 2 runs: 4 to 5 s each on 4 vCPUs (AMD EPYC)."]}}